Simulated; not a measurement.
{"formula": "LaMn2Ge2", "space_group": "I4/mmm", "property": "orbital make-up of the electronic states", "method": {"name": "r²SCAN, with Löwdin's projections of the states", "program": "our DFT code", "known_error": "In our tests on 61 crystals, our DFT code and VASP agreed within 0.05 eV on a centre and 1 point on a share nine times in ten, but another choice of orbitals often changes a share by 10 to 60% of itself, and typically moves a centre by 0.1 eV, or by 0.3 for an early metal's d and 0.7 for a metal's p."}, "notes": ["Our DFT code projects the states on free atoms' orbitals, made orthogonal by Löwdin's method, and our own script averages over energy, so counts and shares are approximate.", "A shell's centre is the mean energy of the middle 80% of its filled states, over all its element's atoms, and its marks are the means around their 10% and 90% points. Its count includes its share of the bonds, so a formally empty shell has one too.", "Energies are from the Fermi level, and states are counted down to −12 eV, or −17 for La 5d, Ge 4s and Ge 4p. A shell may have gaps between its marks, so its centre is a mean and needn't be a level. Weight in a distant band can pull a mark far out, and the centre too.", "Densities of states are of both spins, and are converged to about 5%, except beside narrow peaks and in dips. Those at the Fermi level are averaged over about 0.1 eV, so beside a steep edge they take in its tail.", "The rest of the states lies in shells that aren't named, such as most elements' outer s, or in no orbital, as between the atoms. Most metals' empty p shells aren't projected on, so their neighbours' counts and shares take in part of that weight.", "The d shell of La is wide enough to take in part of the neighbours' states, so its weight in the filled states and at the Fermi level can be too high.", "The f shell of La is empty in the free atom, so its count is mixed in from other states, and its weight in the filled states and at the Fermi level depends much on the projection.", "The remaining notes are on the crystal's structure and ground state.", "r²SCAN can give a metal moments that are too large, or that the real one lacks, and can choose the wrong order.", "r²SCAN's large moments on Mn made several metals' volumes over 5% too large in our tests."], "caution": "The crystal's structure or ground state is in some doubt; see the notes after the results.", "structure": {"cell": {"a": 4.235, "c": 11.003}, "sites": [["La", "2a", 0, 0, 0], ["Mn", "4d", 0, 0.5, 0.25], ["Ge", "4e", 0, 0, 0.3798]], "relaxed_in": "r²SCAN", "starting_structure": "a calculated one from the Materials Project"}, "values": {"filled_shells": {"La 5d": {"electrons_per_atom": 2.2, "centre_eV": -2.69, "lower_mark_eV": -7.9, "upper_mark_eV": -0.4}, "La 4f": {"electrons_per_atom": 0.2, "centre_eV": -1.73, "lower_mark_eV": -5.0, "upper_mark_eV": -0.2}, "Mn 3d": {"electrons_per_atom": 5.6, "centre_eV": -3.22, "lower_mark_eV": -4.3, "upper_mark_eV": -1.2}, "Ge 4s": {"electrons_per_atom": 1.4, "centre_eV": -9.02, "lower_mark_eV": -10.2, "upper_mark_eV": -4.9}, "Ge 4p": {"electrons_per_atom": 3.3, "centre_eV": -2.93, "lower_mark_eV": -5.3, "upper_mark_eV": -1.0}}, "states_at_the_fermi_level_per_eV_per_atom": 0.42, "mean_states_per_eV_per_atom_in_ranges_from_the_fermi_level": {"−1.5 to 0 eV": 0.46, "−0.3 to 0 eV": 0.47, "0 to 0.3 eV": 0.36, "0 to 1.5 eV": 0.73}, "shares_at_the_fermi_level_percent": {"Mn 3d": 39, "La 5d": 29, "Ge 4p": 17, "La 4f": 3, "Ge 4s": 3, "the rest": 9}, "states_at_the_fermi_level_per_eV_per_atom_of_its_element": {"La 5d": 0.62, "La 4f": 0.065, "Mn 3d": 0.41, "Ge 4s": 0.027, "Ge 4p": 0.18}}, "ground_state": {"method": "r²SCAN", "program": "our DFT code", "energy_above_hull_meV_per_atom": 0, "magnetic_order": "antiferromagnetic"}, "notes_on_the_results": {"notes": ["Within 1.5 eV of the Fermi level the density of states, per eV and atom and averaged over about 0.1 eV, is highest (1.49) at the upper end of that range. Within 1.5 eV of the Fermi level it is lowest (0.30) at +0.10 eV.", "The remaining notes are on the crystal's structure and ground state.", "In its magnetic order, a distortion shifts atoms by up to 0.03 Å, which is averaged out in the structure that is given."]}, "run_times": {"this_property": ["Our DFT code, r²SCAN single point with density of states (20 atoms, 243 k-points, 768-point k-mesh for the density of states, spin-polarised): 55 s on 16 vCPUs (AMD EPYC)."]}}